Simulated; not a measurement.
{"material": "amorphous Mg₀.₉La₀.₁O₀.₆₄N₀.₂₇ on Si", "family": "amorphous insulators on silicon, germanium and other cubic channels", "design": {"channel": "Si", "host": "Mg", "guest": "La", "share": 0.1, "nitrogen": 0.3}, "what": "band alignment of amorphous Mg₀.₉La₀.₁O₀.₆₄N₀.₂₇ and Si(001), as the mean of 10 stacks", "method": "A stack is periodic, with two abrupt interfaces on Si(001), and has no native oxide, interlayer, hydrogen or fixed charge. The insulator has just enough extra anions to take the electrons of the faces' cut bonds. The insulator was melted and quenched between the faces by the learned potential PET-MAD, with every mass set to 25 u, under restraints that keep the channel whole, its back bonds free of anions, the anions apart and the film unpolarised. Then r²SCAN relaxed it for up to about eight steps at one k-point, with the channel's inner planes held, and lined up the two sides by the potentials at their atoms. The insulator's edges are medians over 6 cells of the glass alone, which PET-MAD quenched and r²SCAN relaxed. They are from PBE0 with 1/ε∞ of exact exchange, in one snapshot of PET-MAD's zero-point and 300 K vibrations. The channel's edges are HSE06's at r²SCAN's lattice, with the valence edge raised as spin–orbit coupling raises r²SCAN's. The code is our DFT code, but for the channel's lattice and spin–orbit shift and the glass's ε∞, which are VASP's. The optical permittivity is from r²SCAN in VASP.", "check_against_measurements": {"summary": "This method failed its check, against internal photoemission from one group on 12 channels and photoemission from seven groups on silicon. Between channels, a change in the insulator's conduction edge over the channel's valence edge was 0.68 eV off (root mean square), where 0.5 was allowed and predicting no change gives 0.70. A change of insulator was 0.69 eV off for electrons, against 0.64, and 0.87 for holes, against 0.92. Without silica, both were about twice as far off as predicting no change. Against internal photoemission, the conduction edges of insulators other than silica lay 0.5 eV too low on silicon, on average, and 0.5 eV too high on germanium. Barriers for holes were 0.7 eV too high on average, and Al₂O₃'s and HfO₂'s on silicon 0.9 to 2.3 eV too high. Nine of the alloy channels weren't compared, SiGe among them. The channel's gap, which the barrier for electrons subtracts, is unchecked, as are the density, the permittivity and the bonds.", "properties": {}}, "caveats": ["The potential feels no long-range field, and it sets where the ions near the interface end up, and so the interface's dipole. Melting eight pairs again in r²SCAN moved their mean barriers by up to 0.7 eV, and the standard errors leave that out.", "A stack has a gap if r²SCAN gives it over 0.3 eV at its one k-point. The others are averaged in, and the mean is unsound if they are the majority.", "By our own rule, a cell is partly crystallised if its cations' strongest Bragg peak is over half a perfect crystal's. Glassy ones have 0.15 to 0.4 of it, and some lie between.", "The hybrid's gaps of these glasses can miss those of real films by about 2 eV either way. Silica's is 9.9 eV against a measured 8.9 (Afanas'ev and Stesmans, 2000)."], "against_photoemission": "This very pair wasn't compared. In the check's MgO on Si, the insulator's conduction edge over the channel's valence edge is 0.80 eV below one group's measured value, and the barrier for holes is 0.31 eV above what follows from that group's gap of the insulator. Nitrogen moves the valence edge, and this design may miss by another amount.", "percent_of_stacks_with_a_gap": 80.0, "channel_gap_ev": 1.117, "values": {"electron_barrier_ev": 0.457, "hole_barrier_ev": 1.623, "insulator_gap_ev": 3.197, "density_g_cm3": 3.33, "optical_permittivity": 3.867}, "standard_errors_of_sampling": {"electron_barrier_ev": 0.14, "hole_barrier_ev": 0.134, "insulator_gap_ev": 0.078, "density_g_cm3": 0.018, "optical_permittivity": 0.019}, "standard_deviation_between_stacks_ev": 0.387, "with_the_glass_edges_from": {"r2scan": {"electron_barrier_ev": 0.123, "hole_barrier_ev": 0.678}, "hse06": {"electron_barrier_ev": 0.2, "hole_barrier_ev": 1.279}, "dielectric_dependent_pbe0_at_rest": {"electron_barrier_ev": 0.541, "hole_barrier_ev": 1.705}}, "partly_crystallised_but_counted_with_the_rest": {"stacks": "0 of 10", "cells_of_the_glass": "0 of 6"}, "definitions": "The barrier for holes is the channel's valence edge less the insulator's, and that for electrons is the insulator's conduction edge less the channel's. By our own rule, the glass's valence edge passes over one filled level for every 20 anions, which in oxides usually puts it 0.2 to 0.7 eV under the highest, and with nitrogen can put it further. Its conduction edge passes over up to as many empty levels that are spread over fewer than ten atoms.", "run_times": ["r²SCAN and HSE06 on the channel's crystal in our DFT code (8 atoms): 26 s on 16 vCPUs (Intel Xeon).", "melt, quench and vibrations of the glass with PET-MAD, 6 runs (132 atoms): 1,288 to 1,425 s each on 4 vCPUs (Intel Xeon).", "r²SCAN relaxation of the glass in our DFT code, 6 runs (132 atoms): 103 to 543 s each on 16 vCPUs (AMD EPYC).", "levels of the glass in our DFT code, once with HSE06 and twice with dielectric-dependent PBE0, 6 runs (132 atoms): 415 to 891 s each on 16 vCPUs (AMD EPYC, Intel Xeon).", "melt and quench of the insulator on the channel with PET-MAD, 10 runs (253 atoms): 790 to 1,354 s each on 16 vCPUs (AMD EPYC, Intel Xeon).", "r²SCAN relaxation of the stack in our DFT code, 10 runs (253 atoms): 148 to 351 s each on 16 vCPUs (AMD EPYC)."]}